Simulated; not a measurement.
{"formula": "Cs2HgTcCl6", "space_group": "R-3m", "property": "magnetic ground state among collinear orders", "method": {"name": "r²SCAN+rVV10", "program": "dft", "known_error": "On insulators without a U in our tests, it told rightly whether a magnet has a net moment or is an antiferromagnet in 124 of 135, missed measured ordered moments by 0.4 μB on average, and gave an order to 9 of 22 that really have none. Its competing phases and elements may have used any of our builds. Put on one zero, their energies agreed within 0.13 meV per atom in nine of ten, but about one magnetic run in fifty ended in another state."}, "notes": ["The moments are spins alone, and a site's is that within a sphere whose radius is about 0.4 of its atom's shortest bond. That holds only a third to three quarters of a 4d or 5d ion's spin.", "A label such as Tc1 counts that element's sites, in the structure's order.", "The values with spin–orbit coupling rest on a further run, with no atom moved and the spins started along c. All the others leave it out.", "Without a U, the gap in r²SCAN+rVV10 of a compound with moments on an open d shell can be several times too narrow.", "The nearest spins form triangles, whose three spins can't all be opposed. So a non-collinear order, which this search leaves out, may be lower."], "caution": "Some of these results are doubtful; see the notes after them.", "values": {"magnetic_order": "antiferromagnetic", "kind_of_order_is_decided_in_this_method": true, "net_moment_μB_per_formula_unit": 0.0, "site_moments_μB": {"Tc1": [2.09, -2.09], "Tc2": [2.04, -2.04], "Cl1": [0.04, -0.04], "Cl2": [0.05, -0.05]}, "with_spin_orbit": {"sizes_of_spin_moments_μB": {"Tc": 2.06}}, "without_it_on_the_same_k_points": {"sizes_of_spin_moments_μB": {"Tc": 2.06}}, "list_of_orders": [{"order": "the ground state's order (spins opposed in 2/3 of the Tc1–Tc1 pairs at 7.11 Å, 2/3 of the Tc2–Tc2 pairs at 7.11 Å and 1/3 of the Tc1–Tc2 pairs at 9.21 Å)", "energy_meV_per_magnetic_atom": -2.8}, {"order": "spins opposed in 2/3 of the Tc1–Tc1 pairs at 7.11 Å, 2/3 of the Tc2–Tc2 pairs at 7.11 Å and half of the Tc1–Tc2 pairs at 9.21 Å", "energy_meV_per_magnetic_atom": -2.7}, {"order": "spins opposed in 2/3 of the Tc1–Tc1 pairs at 7.11 Å, 2/3 of the Tc2–Tc2 pairs at 7.11 Å and 2/3 of the Tc1–Tc2 pairs at 9.21 Å", "energy_meV_per_magnetic_atom": -2.5}, {"order": "parallel spins", "energy_meV_per_magnetic_atom": 0}]}, "structure": {"cell": {"a": 7.11, "c": 49.475}, "sites": [["Cs", "6c", 0, 0, 0.1353], ["Cs", "6c", 0, 0, 0.3032], ["Hg", "6c", 0, 0, 0.4136], ["Tc", "3a", 0, 0, 0], ["Tc", "3b", 0, 0, 0.5], ["Cl", "18h", 0.157, 0.843, 0.0276], ["Cl", "18h", 0.1579, 0.8421, 0.4727]], "relaxed_in": "r²SCAN+rVV10", "starting_structure": "a calculated one from the Alexandria database"}, "ground_state": {"method": "r²SCAN+rVV10", "program": "dft", "energy_above_hull_meV_per_atom": 113}, "notes_on_the_results": {"notes": ["By their coarse meshes of k-points, the list's energies can be several meV off.", "The crystal's strongest bonds, judged by their lengths, formed layers before its relaxation, and now form a three-dimensional network.", "Spins are opposed in 2/3 of the Tc1–Tc1 pairs at 7.11 Å and in 2/3 of the Tc2–Tc2 pairs at 7.11 Å. The spins form alternating (012) layers, 6.0 Å apart. With its spins parallel, the net moment is 3.00 μB per formula unit, which counts the spin outside the spheres too.", "This is the lowest state found from 14 collinear starts. The list's distances and energies, per Tc, are from rougher runs with fewer k-points, on the structure relaxed from parallel spins. With the full k-points, and relaxed only where that promised a gain, this state lies 2.8 meV per Tc below parallel spins. Relaxing this order promised next to no gain, so its structure is the one to which the parallel start relaxed. The list leaves out further states, from −1.6 up."]}}